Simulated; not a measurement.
{"formula": "Y5Ir2Ag2", "space_group": "Cmce", "property": "Bader charges", "method": {"name": "r²SCAN, with Bader's analysis of the density", "program": "our DFT code", "known_error": "In our tests on over 100 crystals, our DFT code's and VASP's mean charges of an element differed by 0.01 e in the median, and by about 0.3 e at most, in perchlorates, where our DFT code's match a calculation with all the electrons."}, "notes": ["Sites are numbered by element in the order of the structure's list, and are given only where an element's atoms differ by 0.05 e or more.", "A Bader charge is not an oxidation state: in a salt it's usually smaller, and in an alloy it also counts how the atoms share the space.", "Our own script averages the atoms' charges, and gives any maximum of the density on a bond between two like atoms of a non-metal or metalloid to those atoms.", "Electrons between the atoms, as in an electride, count as an atom's unless the density has a maximum there.", "The values leave out spin–orbit coupling."], "structure": {"cell": {"a": 15.485, "b": 7.401, "c": 7.636}, "sites": [["Y", "4a", 0, 0, 0], ["Y", "16g", 0.1264, 0.1721, 0.3264], ["Ir", "8f", 0, 0.1287, 0.6318], ["Ag", "8d", 0.212, 0, 0]], "relaxed_in": "r²SCAN", "starting_structure": "a calculated one from the Alexandria database"}, "values": {"mean_charges_e": {"Y": 1.59, "Ir": -2.35, "Ag": -1.62}, "charges_of_unlike_sites_e": {"Y1": 1.49, "Y2": 1.61}, "mean_basin_volumes_Å3": {"Y": 16.8, "Ir": 31.9, "Ag": 35.4}}, "ground_state": {"method": "r²SCAN", "program": "our DFT code", "energy_above_hull_meV_per_atom": 49, "magnetic_order": "none"}, "run_times": {"this_property": ["Our DFT code, r²SCAN single point with Bader charges (18 atoms, 200 k-points): 17 s on 16 vCPUs (AMD EPYC)."]}}